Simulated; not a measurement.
{"formula": "La3IrO7", "space_group": "Cmcm", "property": "Bader charges", "method": {"name": "r²SCAN, with Bader's analysis of the density", "program": "our DFT code", "known_error": "In our tests on over 100 crystals, our DFT code's and VASP's mean charges of an element differed by 0.01 e in the median, and by about 0.3 e at most, in perchlorates, where our DFT code's match a calculation with all the electrons."}, "notes": ["Sites are numbered by element in the order of the structure's list, and are given only where an element's atoms differ by 0.05 e or more.", "A Bader charge is not an oxidation state: in a salt it's usually smaller, and in an alloy it also counts how the atoms share the space.", "Our own script averages the atoms' charges, and gives any maximum of the density on a bond between two like atoms of a non-metal or metalloid to those atoms.", "The values leave out spin–orbit coupling.", "The remaining notes are on the crystal's structure and ground state.", "The ground state's band edges weren't searched for again with spin–orbit coupling, so its gap with that may be too wide. The ground state's two gaps alone don't show whether spin–orbit coupling has inverted the bands.", "The magnetic orders were compared without spin–orbit coupling, which is strong on Ir, and can change which is lowest.", "r²SCAN can choose the wrong magnetic order, or give one to a crystal that really has none."], "caution": "The crystal's structure or ground state is in some doubt; see the notes after the results.", "structure": {"cell": {"a": 11.264, "b": 7.446, "c": 7.608}, "sites": [["La", "4a", 0, 0, 0], ["La", "8g", 0.2208, 0.3156, 0.25], ["Ir", "4b", 0, 0.5, 0], ["O", "4c", 0, 0.4112, 0.25], ["O", "8g", 0.1299, 0.031, 0.25], ["O", "16h", 0.1249, 0.3199, 0.542]], "relaxed_in": "r²SCAN", "starting_structure": "a calculated one from the Materials Project"}, "values": {"mean_charges_e": {"La": 2.15, "Ir": 2.01, "O": -1.21}, "charges_of_unlike_sites_e": {"O1": -1.05, "O2": -1.37, "O3": -1.17}, "mean_basin_volumes_Å3": {"La": 18.1, "Ir": 11.6, "O": 13.4}}, "ground_state": {"method": "r²SCAN", "program": "our DFT code", "energy_above_hull_meV_per_atom": 0, "magnetic_order": "antiferromagnetic"}, "notes_on_the_results": {"notes": ["The remaining notes are on the crystal's structure and ground state.", "Without a U, the gap in r²SCAN of a compound with moments on an open d shell can be several times too narrow.", "By the formula's charges, its Ir has four 5d electrons, and in an octahedron spin–orbit coupling usually leaves such an ion with no moment (J = 0). So the real crystal may well have no moments on Ir, and no order of them. In our tests K₂OsBr₆ and Ba₂YIrO₆ kept their moments even with the coupling, though both are really non-magnetic (Warzanowski et al., doi:10.1103/PhysRevB.108.125120, 2023; and Hammerath et al., arXiv:1707.06027, 2017)."]}, "run_times": {"this_property": ["Our DFT code, r²SCAN single point with Bader charges (44 atoms, 160 k-points, spin-polarised): 87 s on 16 vCPUs (AMD EPYC)."]}}